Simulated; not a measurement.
{"fragment": "Ru(cyclo[C(CH(CH3)2)CHCHC(CH2)CHCH])(tmm)", "formula": "RuC14H19", "abbreviations": {"tmm": "trimethylenemethane, C4H6"}, "face": "Ru(0001)", "about": "Part of a network of reactions for the thermal atomic layer deposition of Ru on itself. The slab was cut from the crystal at rev-vdW-DF2's lattice (a = 2.711, c = 4.276 Å), and is 6.4 Å thick, with its lowest 50% of atoms held. In rev-vdW-DF2's tests of this slab with Cl, CO and an adatom, a finer k-mesh than the energies' moved an energy of adsorption by up to 0.01 eV (0.5%), a wider cell (where the site was the same) by 0.01 eV (0.6%), and more held layers by 0.07 eV (3.3%), where the percentages are of those energies' mean size.", "method": "Plane-wave PAW DFT. rev-vdW-DF2 made the structures and vibrations, from starts that learned potentials proposed, and r²SCAN+rVV10, optB88-vdW and RPBE are single points on those structures. optB88-vdW is close kin to rev-vdW-DF2, so their agreement shows little, and RPBE has no dispersion, so it binds large fragments too weakly. A star marks what is adsorbed. Each fragment is alone in its cell on a clean face, where a film that grows is crowded and rough. Energies are electronic, with no zero-point energy unless they say so. The slab is Ru100, with its lowest 50 atoms held, in a cell of 1.59 nm² by 25 Å, with a dipole correction. Its k-mesh is 2×2 shifted for structures and 3×3 shifted for energies, which are extrapolated from a Gaussian smearing of 0.2 eV. Each energy had a search for lower electronic states. rev-vdW-DF2's also tested for a magnet, and the other methods have spin only where it found one. Free molecules and solids were relaxed in rev-vdW-DF2 too, in cells and meshes of their own, and each method has one cutoff for them and the slab. Atoms count as bonded within 1.22 times the sum of their covalent radii plus 0.1 Å, and hollows of different stacking aren't told apart. Wavenumbers are with the slab held still, so by the reduced mass the stretch of a bond to one of its atoms is too low, by up to about half where that atom is much the lighter.", "search": "The learned potential PET-MAD relaxed 112 starts, which were made by docking it at random sites. It then tried 96 changes to the lowest. Another learned potential relaxed 144 more starts. DFT relaxed 4 of the proposed structures.", "known_errors": ["Against 9 binding energies of H, O and small molecules on Ru, Rh and Ir, derived from measurements, the mean absolute error was 0.33 eV (29% of the mean size) in rev-vdW-DF2, 0.49 (43%) in r²SCAN+rVV10, 0.33 (29%) in optB88-vdW and 0.29 (25%) in RPBE. In rev-vdW-DF2, all of them were too strong. RPBE's error is mostly that of NH₃ and two alkanes, which it binds too weakly or not at all. In rev-vdW-DF2, 7 differences between them of over 0.2 eV (0.61 on average) were 25% off, and 100% had the right sign. So rev-vdW-DF2 missed our pass mark (0.2 eV and 25%, with differences under 50% off and 85% right in sign). Trends between faces are barely tested. No measured case had a halogen, a precursor or a large ligand, or was on Mo or a compound.", "In all 26 whole reactions that were checked against tabulated enthalpies (of metal halides, carbonyls and RuO₄), all four methods put the way from the gaseous precursor to the film too far uphill, by a mean 1.6 to 1.9 eV a molecule (47% to 57% of the mean size). Their spread doesn't show this error, and how it's shared among the steps is unknown.", "A random 75 early fragments were searched again, about three times as hard and from another seed. In rev-vdW-DF2 that found a state over 0.1 eV lower (3% of a mean formation energy) in 6 of them, by at most 0.8 eV. The larger ones among them had had about 50 to 65 starts on PET-MAD, where later ones have 112."], "first_starts_that_became_something_else_on_PET-MAD": {"RuH(cyclo[C(CH(CH3)2)CHCHC(CH2)CHCH])(CH2C(CH)CH2)*": 3, "RuH([CH3][CH]([CH3])[C]12[CH][C][C]([CH][CH]1)[CH2]2)(tmm)*": 1, "Ru(cyclo[C(CH(CH3)2)CHCHC(CH2)CHCH])(CH2C(CH)CH2)* + H*": 1, "Ru(cyclo[C(CH(CH3)2)CHCC(CH2)CHCH])(tmm)* + H*": 1}, "formation_energy_eV": {"reaction": "Ru(solid) + 14 CH4(g) → Ru(cyclo[C(CH(CH3)2)CHCHC(CH2)CHCH])(tmm)* + 18.5 H2(g)", "rev-vdW-DF2": 9.94, "r²SCAN+rVV10": 10.91, "optB88-vdW": 10.2, "RPBE": 15.63, "range": "5.69 eV, 49% of their mean size (0.97 eV without RPBE)", "signs": "agree"}, "in_rev-vdW-DF2": {"bonded": "Ru to 4 Ru; C to 1 Ru (×8); C to 2 Ru (×2)", "bonds_to_the_slab_Å": {"Ru1–Ru(s)": [2.33, 2.34, 2.74, 3.05], "C5–Ru(s)": [2.19], "C6–Ru(s)": [2.33, 2.33], "C9–Ru(s)": [2.33, 2.34], "C12–Ru(s)": [2.4], "C15–Ru(s)": [2.44], "C16–Ru(s)": [2.14], "C18–Ru(s)": [2.4], "C20–Ru(s)": [2.17], "C31–Ru(s)": [2.46], "C33–Ru(s)": [2.15]}, "own_bonds_Å": {"Ru1–C2": 2.12, "C2–C5": 1.46, "C5–C6": 1.47, "C5–C9": 1.47, "Ru1–C12": 2.22, "C12–C15": 1.47, "C15–C16": 1.46, "C16–C18": 1.44, "C18–C20": 1.46, "C20–C21": 1.53, "C21–C23": 1.54, "C21–C27": 1.52, "C20–C31": 1.46, "C15–C33": 1.46, "C31–C33": 1.44}, "bader_charge_e": -1.01, "bader_charges_e": {"Ru1": 0.27, "C2": -0.18, "C5": -0.07, "C6": -0.26, "C9": -0.26, "C12": -0.26, "C15": -0.06, "C16": -0.11, "C18": -0.13, "C20": -0.09, "C21": 0.08, "C23": 0.02, "C27": 0.02, "C31": -0.12, "C33": -0.11}, "work_function_eV": {"clean": 5.29, "with_it": 3.95}, "d_band_centre_of_the_bonded_atoms_when_clean_eV": -1.46, "largest_move_of_a_slab_atom_Å": 0.18, "wavenumbers_cm-1": "54 65 72 92 102 109 126 144 170 174 191 192 196 204 241 260 282 284 297 321 338 362 404 435 443 449 471 485 504 551 564 572 592 641 648 664 675 689 740 761 769 805 833 843 862 892 903 931 934 941 954 961 1000 1002 1017 1019 1045 1046 1076 1099 1107 1148 1161 1215 1228 1251 1262 1275 1300 1307 1318 1334 1348 1356 1358 1362 1366 1375 1389 1407 1425 1443 1445 2531 2544 2776 2854 2854 2900 2902 2930 2934 2935 2941 2953 2991 2996 3002 3006 3010 3029 3033", "poses_and_their_eV_above_it_on_the_structures_mesh": [["Ru to 4 Ru; C to 1 Ru (×8); C to 2 Ru (×2)", 0.0], ["Ru to 4 Ru; C to 1 Ru (×8); C to 3 Ru; C to 2 Ru", 0.09], ["Ru to 4 Ru; C to 1 Ru (×9); C to 2 Ru; H to 1 Ru", 0.25]], "structure_Å": "Ru1 0.00 0.00 1.79; C2 0.00 -1.63 3.14; H3 -0.92 -1.52 3.74; H4 0.91 -1.52 3.74; C5 0.00 -2.83 2.29; C6 -1.24 -3.48 1.86; H7 -2.16 -3.05 2.31; H8 -1.23 -4.60 2.04; C9 1.24 -3.48 1.86; H10 1.23 -4.60 2.04; H11 2.15 -3.05 2.32; C12 0.02 2.10 2.51; H13 -0.90 1.83 3.07; H14 0.94 1.83 3.06; C15 0.02 3.52 2.15; C16 1.27 4.28 2.14; H17 2.16 3.79 2.55; C18 1.25 5.72 2.05; H19 2.18 6.23 2.35; C20 0.03 6.50 2.19; C21 0.12 7.70 3.14; H22 0.97 8.32 2.79; C23 0.44 7.20 4.57; H24 0.57 8.04 5.26; H25 1.37 6.60 4.59; H26 -0.38 6.56 4.94; C27 -1.11 8.59 3.20; H28 -1.40 8.98 2.20; H29 -1.99 8.07 3.61; H30 -0.92 9.48 3.83; C31 -1.20 5.73 2.12; H32 -2.13 6.23 2.42; C33 -1.22 4.28 2.16; H34 -2.12 3.80 2.56; Ru(s) -1.53 -0.24 0.04; Ru(s) 0.00 -2.55 0.12; Ru(s) 1.53 -0.24 0.04; Ru(s) 0.00 2.17 0.12; Ru(s) -1.40 -4.91 0.03; Ru(s) 1.40 -4.91 0.03; Ru(s) 1.41 4.47 0.01; Ru(s) 0.00 6.85 0.05; Ru(s) -1.41 4.47 0.02"}, "notes_on_the_results": {"doubts": ["It has a ring that lies on the slab, and holds its Ru by only one carbon, so it's well on the way to splitting."]}, "run_times": ["a search for a fragment's poses with the learned potential PET-MAD (134 atoms): 1,701 s on 16 vCPUs (AMD EPYC).", "relaxations with a learned potential, and not DFT (134 atoms): 21 s on one shared H100.", "rev-vdW-DF2 relaxation of a slab, 5 runs (100 to 134 atoms): 82 to 977 s each on 16 vCPUs (AMD EPYC).", "rev-vdW-DF2 single point on a slab, with a search for lower electronic states, 4 runs (100 to 134 atoms): 47 to 1,387 s each on 16 vCPUs (AMD EPYC).", "r²SCAN+rVV10 single point on a slab, with a search for lower electronic states, 2 runs (100 to 134 atoms): 266 to 517 s each on 16 vCPUs (AMD EPYC).", "optB88-vdW single point on a slab, with a search for lower electronic states, 2 runs (100 to 134 atoms): 78 to 166 s each on 16 vCPUs (AMD EPYC).", "RPBE single point on a slab, with a search for lower electronic states, 2 runs (100 to 134 atoms): 54 to 130 s each on 16 vCPUs (AMD EPYC).", "rev-vdW-DF2 force constants of an adsorbate by finite differences in the DFT code, 6 runs (134 atoms): 1,499 to 3,198 s each on 16 vCPUs (AMD EPYC)."]}